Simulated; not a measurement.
{"formula": "Sc2(TeO3)3", "space_group": "P6_3/m", "property": "lattice thermal conductivity", "of": {"temperature_K": 600}, "method": {"name": "the phonons' Boltzmann equation with three-phonon, four-phonon and isotope scattering, and wave-like tunnelling between branches, on forces from r²SCAN", "program": "The DFT code, phono3py 4.13 and FourPhonon 1.3, with our own scripts for the force constants", "known_error": "In our test of r²SCAN near 300 K on 7 crystals with such strongly damped phonons, it was typically a factor of 1.4 from the measured value, and mostly too low."}, "notes": ["The crystal is taken as perfectly ordered, and any mixing of its elements on one kind of site, as in a solid solution, would usually lower the conductivity, and greatly if their masses differ widely.", "The conductivity is a mean over directions, for the perfect lattice as it is at 0 K, whether or not that survives to this temperature.", "The force constants were fitted to the forces in 50 randomly displaced supercells, with Born charges found by perturbation theory with r²SCAN.", "The strongest bonds set the cubic forces' share, which says little of a loosely held atom.", "The carriers' medians are weighted by the heat that each mode carries, and that of the free path needn't be the product of the other two. These medians follow whichever modes still carry the heat, so more scattering can raise them.", "The carriers' speed along a direction is only its part that way, and the figures that name no direction are of the mean.", "Branches are counted from the lowest at each wavevector.", "The phonons' mesh has 175 wavevectors, and a listed mode's share of the heat is that of all its equivalent wavevectors together. The modes nearest Γ also stand for the longer waves that the mesh misses, so their shares, and those of the lowest frequencies, depend on the mesh. The four-phonon rates are sampled at random, so the lifetime and share of a mode that is scattered mostly that way can be far off.", "Tunnelling between branches is in the conductivity, and is left out of the shares of the heat and of the medians.", "An element's sites are numbered in the order in which the structure lists them.", "Wavevectors q are in the reciprocal axes of the conventional cell.", "The values leave out spin–orbit coupling.", "The remaining notes are on the crystal's structure and ground state.", "The gap in r²SCAN is typically 20 to 30% too narrow, by our tests."], "caution": "Some of these results are doubtful; see the notes after them.", "structure": {"cell": {"a": 8.428, "c": 7.689}, "sites": [["Sc", "4f", "1/3", "2/3", 0.0476], ["Te", "6h", 0.2913, 0.0242, 0.25], ["O", "6h", 0.1278, 0.5225, 0.25], ["O", "12i", 0.1791, 0.76, 0.5671]], "relaxed_in": "r²SCAN", "starting_structure": "a guess, made by putting other elements into another crystal's structure, and relaxing or resizing it with learned potentials"}, "values": {"conductivity_W_per_m_K": 1.1, "conductivity_by_axis_W_per_m_K": {"a": 0.78, "b": 0.78, "c": 1.9}, "isotopically_pure_conductivity_W_per_m_K": 1.2, "conductivity_in_100_nm_grains_W_per_m_K": 1.0, "conductivity_by_axis_within_one_100_nm_grain_W_per_m_K": {"a": 0.72, "b": 0.72, "c": 1.7}, "frequency_below_which_heat_is_carried_in_100_nm_grains_cm-1": {"50%": 33, "90%": 193}, "percent_of_heat_by_the_lowest_three_branches_in_100_nm_grains": 67, "lattice_thermal_diffusivity_mm2_per_s": 0.51, "isochoric_heat_capacity_MJ_per_m3_K": 2.26, "heat_carriers": {"median_free_path_nm": 10, "median_speed_km_per_s": 2.0, "median_lifetime_ps": 4.6, "percent_of_heat_capacity_that_carries_half_the_heat": 0.74}, "heat_carriers_along_the_best_direction": {"median_speed_km_per_s": 1.9, "median_lifetime_ps": 3.3, "percent_of_heat_capacity_that_carries_half_the_heat": 0.56}, "heat_carriers_along_the_worst_direction": {"median_speed_km_per_s": 1.1, "median_lifetime_ps": 5.9, "percent_of_heat_capacity_that_carries_half_the_heat": 0.25}, "frequency_below_which_heat_is_carried_cm-1": {"50%": 31, "90%": 153}, "percent_of_heat_by_frequency_cm-1": {"0 to 50": 68, "50 to 100": 15, "100 to 150": 6, "150 to 200": 2, "200 to 250": 2, "250 to 300": 0, "300 to 350": 1, "350 to 400": 1, "over 400": 5}, "percent_of_heat_by_branch": {"1": 14, "2": 28, "3": 30, "4": 5, "5": 2, "6": 1, "7 to 84": 20}, "modes_that_carry_the_most_heat": [{"branch": 3, "at": "q = (1/5, 0, 1/7)", "equivalent_wavevectors": 12, "frequency_cm-1": 31, "speed_km_per_s": 3.1, "lifetime_ps": 5.8, "percent_of_heat": 8.0}, {"branch": 2, "at": "q = (1/5, 0, 1/7)", "equivalent_wavevectors": 12, "frequency_cm-1": 25, "speed_km_per_s": 2.1, "lifetime_ps": 12, "percent_of_heat": 7.9}, {"branch": 3, "at": "q = (0, 0, 1/7)", "equivalent_wavevectors": 2, "frequency_cm-1": 25, "speed_km_per_s": 4.0, "lifetime_ps": 24, "percent_of_heat": 7.6}, {"branch": 3, "at": "q = (1/5, 0, 0)", "equivalent_wavevectors": 6, "frequency_cm-1": 26, "speed_km_per_s": 2.5, "lifetime_ps": 11, "percent_of_heat": 6.1}, {"branch": 2, "at": "q = (1/5, 0, 0)", "equivalent_wavevectors": 6, "frequency_cm-1": 15, "speed_km_per_s": 1.5, "lifetime_ps": 21, "percent_of_heat": 4.6}, {"branch": 3, "at": "q = (1/5, 0, 2/7)", "equivalent_wavevectors": 12, "frequency_cm-1": 52, "speed_km_per_s": 3.6, "lifetime_ps": 2.9, "percent_of_heat": 4.2}, {"branch": 2, "at": "q = (1/5, 1/5, 1/7)", "equivalent_wavevectors": 12, "frequency_cm-1": 33, "speed_km_per_s": 2.7, "lifetime_ps": 4.6, "percent_of_heat": 3.9}, {"branch": 1, "at": "q = (1/5, 0, 1/7)", "equivalent_wavevectors": 12, "frequency_cm-1": 18, "speed_km_per_s": 1.6, "lifetime_ps": 8.5, "percent_of_heat": 3.2}], "heat_capacity_weighted_anharmonic_linewidth_percent_of_frequency": 7.4, "cubic_forces_at_classical_thermal_displacements_percent_of_harmonic": 23, "four_phonon_percent_of_heat_carrying_phonons_scattering": 27, "tunnelling_percent_of_conductivity": 41}, "ground_state": {"method": "r²SCAN", "program": "dft", "energy_above_hull_meV_per_atom": 14, "magnetic_order": "none"}, "notes_on_the_results": {"notes": ["The conductivity would be 24% higher without four-phonon scattering, and unchanged in the relaxation-time approximation.", "Our own correction for the longest sound waves, which phono3py's mesh samples poorly, gives 9% of the conductivity.", "The grains' walls are taken to scatter every phonon. The conductivity in grains includes 0.48 W/(m K) of tunnelling, which was calculated again with the walls' scattering added to the modes' widths. The values by axis within one grain include tunnelling.", "Tunnelling isn't calculated again for the mean values without four-phonon scattering and with one isotope of each element, but is held at 0.48 W/(m K).", "By the fitted force constants, the lowest optical mode at Γ is 62 cm⁻¹, moving the atoms mostly along c, with 54% of its kinetic energy on O (53% on O2) and 45% on Te; and the lowest mode of the waves that double the cell, at M, is 25 cm⁻¹, moving the atoms mostly along c, with 57% of its kinetic energy on Te, 30% on O (23% on O2) and 13% on Sc. Under 40 cm⁻¹ the fit can be off by tens of cm⁻¹, and can hide a weak instability. A mode can be low because its atoms are heavy, so these shares needn't show which atom is held most loosely.", "At 600 K its phonons are strongly damped. Heat then also shifts their frequencies, which is left out, and can change the value by a third or more.", "A separate calculation of its harmonic spectrum, by frozen waves, found no imaginary mode at its own wavevectors.", "The remaining notes are on the crystal's structure and ground state.", "The crystal lies 14 meV per atom above another structure of this formula, one built by analogy with a form of In₂Te₃O₉, in space group Pnma.", "Another structure of this formula, a measured one (COD 4338818) in space group P2_1/c, lies 7 meV per atom below the crystal."]}, "run_times": {"this_property": ["Drawing of randomly displaced supercells: 2 s on 4 vCPUs (AMD EPYC).", "r²SCAN single point, 54 runs: from 10 s (84 atoms, 4 k-points) to 69 s (140 atoms, 4 k-points) on 16 vCPUs, summing to 26 min.", "r²SCAN DFPT permittivity and Born charges with their ground state (28 atoms, 3×3×3 k-mesh, further k-points of its own for the field's response): 28 s on 16 vCPUs (Intel Xeon).", "phono3py and FourPhonon, phonon Boltzmann transport with three-phonon scattering and randomly sampled four-phonon processes, after a fit of force constants to given forces (28 atoms, 175 three-phonon q-points): 3.0 min on 16 vCPUs (Intel Xeon).", "Together these used 8.0 vCPU-hours."]}}